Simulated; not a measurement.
{"material": "Pm-3m NdCd(110) on Pm-3m LaZn(110)", "family": "joints between two conductors", "design": {"substrate": "LaZn", "film": "NdCd", "fit": 1}, "method": "One abrupt interface between two stoichiometric slabs in vacuum, at 0 K, with the film strained to the substrate. Indices are on the axes of each space group's standard setting. Each crystal was relaxed beforehand in r²SCAN+rVV10 in VASP. The learned potential PET-MAD ranked its faces and endings, and with D3 chose the arrangement, and but for magnetic metals and some other magnets set the film's thinning and inner displacements and each slab's far face, which DFT holds as they are. r²SCAN+rVV10 in our DFT code (PAW, 480 eV, dipole correction) relaxed up to 6 Å on each side of the interface, and the same atoms of each slab alone, for up to three pairs of endings. The values are those of the pair with the highest work of separation less the cost of its two cuts, which is the potential's less what the bare slabs gain in DFT.", "check_against_measurements": {"summary": "The works were compared with published values for 30 pairs. The 6 pairs of solid elements, whose values rest on estimated surface energies, were 0.27 J/m² off (root mean square), but the 24 of a metal on a carbide, nitride or boride, mostly measured as liquid drops and then raised by 28% (the median by which the solid metals' calculated surface energies exceed their liquids' measured surface tensions), were 1.3 J/m² too high on average, and their differences hardly beat predicting none (1.15 against 1.26 J/m²). The work functions of 41 faces, nearly all of elements, were 0.31 eV off, and 0.11 eV too low on average. Works between other compounds, and the distance, are unchecked. About a fifth of the library was added after this comparison: most of its magnets, ordered alloys and semimetals, every crystal of over 24 atoms, and those with Pr, Nd or a noble gas.", "properties": {"work of separation": {"bar": "missed, with an error in a change of 1.18 J/m², against a bar of 0.45 and 1.44 for predicting no change", "least_change_taken_as_resolved": "1.45 J/m²"}, "contact potential": {"bar": "missed, with an error in a change of 0.41 eV, against a bar of 0.30 and 0.82 for predicting no change", "least_change_taken_as_resolved": "0.45 eV"}}}, "warnings": ["The 4f electrons of Nd are held in the core, as for a trivalent atom, by pslibrary's PAW files with an added f projector that was set by agreement with VASP.", "Nothing tests how far the two crystals would react in time, or whether this interface could be grown. Other faces, endings or oxygen contents can give very different values."], "caution": "Some of these results are doubtful; see the notes after them.", "substrate": {"formula": "LaZn", "space_group": "Pm-3m", "lattice_lengths_A": [3.736, 3.736, 3.736], "face": "(110)", "cells_in_the_ending": 1, "outer_planes_before_relaxing": "LaZn, LaZn at 2.6 Å", "on_the_relaxed_bare_face": "each element's outermost atom lies at a depth of 0.0 Å for La and 0.0 Å for Zn", "bare_work_function_eV": 3.25}, "film": {"formula": "NdCd", "space_group": "Pm-3m", "lattice_lengths_A": [3.823, 3.823, 3.823], "face": "(110)", "cells_in_the_ending": 1, "outer_planes_before_relaxing": "NdCd, NdCd at 2.7 Å", "on_the_relaxed_bare_face": "each element's outermost atom lies at a depth of 0.0 Å for Cd and 0.1 Å for Nd", "note": "The lattice lengths are the unstrained crystal's, and the bare levels the strained film's.", "bare_work_function_eV": 3.75}, "fit": "1 cell of NdCd(110) on 1 of LaZn(110), with [001] along [001], in 19.7 Å² and 20 atoms; the film is strained by −2.3% and −2.3% in the plane and +2.6% along its normal", "values": {"work_of_separation_J_per_m2": 2.05, "shortest_distance_across_A": 3.19, "contact_potential_eV": 0.49}, "standard_errors": {}, "definitions": {"work_of_separation_J_per_m2": "The energy to part the interface into two relaxed slabs, with the film still strained.", "shortest_distance_across_A": "The shortest distance between an atom of the substrate and one of the film.", "contact_potential_eV": "The film's work function less the substrate's, on the bare faces that join."}, "search": ["the learned potential PET-MAD, with D3's dispersion, relaxed 32 placings, and has a work of separation of 1.98 J/m² for this one", "LaZn ends, before relaxing and in one cell of its face, in LaZn, LaZn at 2.6 Å", "NdCd ends, before relaxing and in one cell of its face, in NdCd, NdCd at 2.7 Å", "the potential has no spin, and was given La in place of Nd"], "other_endings": [], "bonding": "shortest distance across 3.19 Å (Nd–Zn, the film's atom first); contacts within 1.17 times their covalent radii and 0.7 Å of both atoms' shortest: Nd–Zn 10.1 per nm² at 3.19 Å, Cd–La 10.1 per nm² at 3.48 Å, Nd–La 10.1 per nm² at 3.72–3.75 Å", "structure": {"cell_A": [[3.736, 0.0, 0.0], [0.0, 5.284, 0.0], [0.0, 0.0, 38.4]], "symbols": "La Zn La Zn La Zn La Zn La Zn Nd Cd Nd Cd Nd Cd Nd Cd Nd Cd", "substrate_atoms": 10, "positions_from_the_learned_potential_A": [[3.74, 5.27, 6.79], [1.87, 2.63, 6.92], [0.0, 2.64, 9.47], [1.87, 0.0, 9.3], [0.0, 0.0, 12.02], [1.87, 2.64, 12.02], [3.71, 2.62, 14.62], [1.87, 5.26, 14.65], [0.05, 5.2, 17.26], [1.88, 2.55, 17.16], [0.01, 2.5, 31.61], [1.88, 5.14, 31.18], [0.01, 5.13, 28.46], [1.88, 2.49, 28.88], [0.01, 2.49, 25.72], [1.88, 5.13, 25.72], [0.02, 5.16, 23.0], [1.88, 2.52, 22.58], [0.0, 2.54, 19.74], [1.88, 5.18, 20.29]], "relaxed_positions_A": [[3.74, 5.27, 6.79], [1.87, 2.63, 6.92], [0.0, 2.64, 9.47], [1.87, 0.0, 9.3], [0.0, 0.0, 12.02], [1.87, 2.64, 12.02], [3.74, 2.62, 14.7], [1.87, 5.26, 14.7], [0.01, 5.24, 17.27], [1.87, 2.59, 17.33], [0.0, 2.54, 31.47], [1.87, 5.19, 31.03], [0.0, 5.18, 28.31], [1.88, 2.54, 28.73], [0.01, 2.54, 25.58], [1.87, 5.18, 25.58], [0.01, 5.18, 22.87], [1.87, 2.53, 22.71], [0.0, 2.58, 19.92], [1.87, 5.22, 20.21]], "largest_force_eV_per_A": 0.016}, "notes_on_the_results": {"warnings": ["In the joined cell, through much of the slab of NdCd, some distances between neighbours have changed by about 0.3 Å beyond any strain, so it may no longer have the structure that is named."]}, "run_times": ["structure search with the learned potential PET-MAD and D3 (20 atoms): 84 s on 16 vCPUs (AMD EPYC).", "r²SCAN+rVV10 relaxation of a slab in our DFT code, 3 runs (10 to 20 atoms): 27 to 193 s each on 16 vCPUs (Intel Xeon).", "r²SCAN+rVV10 single point of a slab in our DFT code, 3 runs (10 to 20 atoms): 16 to 56 s each on 16 vCPUs (Intel Xeon)."]}